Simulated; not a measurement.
{"formula": "SrAu2SiSe4", "space_group": "I222", "property": "Raman spectrum", "method": {"name": "harmonic modes at Γ, from force constants by displacements in r²SCAN+rVV10, and Born charges and Raman tensors by perturbation theory in r²SCAN, with Placzek's formula for a powder's areas at 532 nm and 300 K, off resonance", "program": "The DFT code, with our own scripts for the modes, their symmetries and their areas", "known_error": "In our tests on 40 insulators, half of 110 measured Raman lines were met within 1.4%, and nine in ten within 7%; the line of largest area was the one that is measured strongest in 8 of 10 crystals (whose spectra we took from memory), and no efficiency was set against a measured one."}, "notes": ["Strongest means of largest area. Widths aren't calculated, and a narrow line may stand taller.", "Only a few kinds of bond are examined in naming a mode's motion, so it may also stretch others.", "Stability away from Γ wasn't calculated.", "The values leave out spin–orbit coupling."], "caution": "Some of these results are doubtful; see the notes after them.", "structure": {"cell": {"a": 6.576, "b": 7.699, "c": 8.185}, "sites": [["Sr", "2a", 0, 0, 0], ["Au", "4h", 0.5, 0.3099, 0], ["Si", "2d", 0, 0.5, 0], ["Se", "8k", 0.1938, 0.3285, 0.1693]], "relaxed_in": "r²SCAN+rVV10", "starting_structure": "a calculated one, made by putting other elements into a structure from the Materials Project or the Crystallography Open Database and relaxing it with the learned potential PET-OMat"}, "values": {"lines_allowed_by_symmetry": 21, "strongest_line_cm-1": 193, "strongest_line_percent_of_area": 46, "strongest_line_efficiency_1e-9_per_cm_per_sr": 3700, "total_efficiency_1e-9_per_cm_per_sr": 7900, "lines": [{"frequency_cm-1": 23, "symmetry": "B1", "area_percent_of_strongest": null, "kinetic_energy_and_motion": "Sr 59%, Se 24%, Au 17%"}, {"frequency_cm-1": 28, "symmetry": "B3", "area_percent_of_strongest": null, "kinetic_energy_and_motion": "Sr 59%, Se 28%"}, {"frequency_cm-1": 49, "symmetry": "B3", "area_percent_of_strongest": null, "kinetic_energy_and_motion": "Au 89%"}, {"frequency_cm-1": 61, "symmetry": "B2", "area_percent_of_strongest": 4, "kinetic_energy_and_motion": "Au 51%, Se 28%, Sr 19%"}, {"frequency_cm-1": 65, "symmetry": "B1", "area_percent_of_strongest": 9, "kinetic_energy_and_motion": "Au 70%, Se 24%"}, {"frequency_cm-1": 78, "symmetry": "B1", "area_percent_of_strongest": "<1", "kinetic_energy_and_motion": "Se 51%, Au 30%"}, {"frequency_cm-1": 78, "symmetry": "A", "area_percent_of_strongest": 13, "kinetic_energy_and_motion": "Au 100%"}, {"frequency_cm-1": 108, "symmetry": "B3", "area_percent_of_strongest": "<1", "kinetic_energy_and_motion": "Se 73%, Sr 23%"}, {"frequency_cm-1": 119, "symmetry": "B1", "area_percent_of_strongest": "<1", "kinetic_energy_and_motion": "Se 78%, Sr 19%"}, {"frequency_cm-1": 124, "symmetry": "B2", "area_percent_of_strongest": "<1", "kinetic_energy_and_motion": "Se 47%, Sr 44%"}, {"frequency_cm-1": 125, "symmetry": "A", "area_percent_of_strongest": 9, "kinetic_energy_and_motion": "Se 100%"}, {"frequency_cm-1": 139, "symmetry": "B3", "area_percent_of_strongest": 8, "kinetic_energy_and_motion": "Se 75%"}, {"frequency_cm-1": 159, "symmetry": "B2", "area_percent_of_strongest": "<1", "kinetic_energy_and_motion": "Se 71%, Sr 27%"}, {"frequency_cm-1": 191, "symmetry": "B2", "area_percent_of_strongest": 17, "kinetic_energy_and_motion": "Se 100%; stretches Au–Se"}, {"frequency_cm-1": 193, "symmetry": "A", "area_percent_of_strongest": 100, "kinetic_energy_and_motion": "Se 100%; stretches Au–Se"}, {"frequency_cm-1": 211, "symmetry": "A", "area_percent_of_strongest": 45, "kinetic_energy_and_motion": "Se 100%"}, {"frequency_cm-1": 222, "symmetry": "B3", "area_percent_of_strongest": 4, "kinetic_energy_and_motion": "Se 64%, Au 36%; stretches Au–Se"}, {"frequency_cm-1": 231, "symmetry": "B1", "area_percent_of_strongest": 2, "kinetic_energy_and_motion": "Se 67%, Au 33%; stretches Au–Se"}, {"frequency_cm-1": 380, "symmetry": "B3", "area_percent_of_strongest": 2, "kinetic_energy_and_motion": "Si 82%, Se 17%; stretches Si–Se"}, {"frequency_cm-1": 402, "symmetry": "B2", "area_percent_of_strongest": "<1", "kinetic_energy_and_motion": "Si 84%, Se 16%; stretches Si–Se"}, {"frequency_cm-1": 413, "symmetry": "B1", "area_percent_of_strongest": "<1", "kinetic_energy_and_motion": "Si 83%, Se 17%; stretches Si–Se"}], "optical_modes_by_where_symmetry_allows_them": {"Raman": "4A", "Raman and infrared": "6B1 + 5B2 + 6B3"}, "mean_electronic_permittivity": 6.89}, "ground_state": {"method": "r²SCAN+rVV10", "program": "dft", "energy_above_hull_meV_per_atom": 49, "magnetic_order": "none"}, "notes_on_the_results": {"notes": ["Its lines under 50 cm⁻¹ aren't counted among the strongest, in the shares or in the efficiencies. They lie close to the laser's own line, and their areas go nearly as the inverse square of an unsure frequency. As calculated, and in percent of the strongest line above 50 cm⁻¹, those areas are 7 at 23, 17 at 28 and 99 at 49 cm⁻¹.", "In the vibration at 193 cm⁻¹, with the largest move of an atom taken as 0.1 Å, the first-order changes of length include +0.02 Å for Si–Se (2.30 Å long) and +0.09 Å for Au–Se (2.45 Å long).", "With a least direct gap of only 1.33 eV in r²SCAN+rVV10, the Raman strengths are rough, and in our test a gap of 1.2 eV gave ZnO the wrong strongest line. They grow fast as a gap narrows, so any error in the gap shows in them, and a laser of 2.33 eV that is near the real gap, or above it, gives other strengths, by resonance.", "Polar modes are given at their transverse frequencies, with only the Raman area that is scattered within about 15 cm⁻¹ of those. Their longitudinal and oblique waves scatter at other frequencies, up to 420 cm⁻¹, and are left out of the lines, the total and the shares.", "The remaining notes are on the crystal's structure and ground state.", "At its size, the gap in r²SCAN+rVV10 is typically 20 to 40% too narrow, by our tests, and can be under half the real one."]}, "run_times": {"this_property": ["r²SCAN+rVV10 finite-difference Γ-point phonons with their ground state (8 atoms, 108 k-points): 5.2 min on 4 vCPUs (Intel Xeon 6975P-C).", "r²SCAN+rVV10 finite-difference Γ-point phonons with their ground state (8 atoms, 500 k-points): 4.2 min on 16 vCPUs (AMD EPYC).", "r²SCAN DFPT permittivity and Born charges with their ground state (8 atoms, 108 k-points, further k-points of its own for the field's response): 81 s on 4 vCPUs (Intel Xeon 6975P-C).", "r²SCAN DFPT Raman tensors and χ⁽²⁾ with their ground state (8 atoms, 4×4×4 k-mesh, 7×7×7 k-mesh for the density and further k-points of its own for the field's response): 7.3 min on 16 vCPUs (Intel Xeon).", "Together these used 3.5 vCPU-hours."]}}